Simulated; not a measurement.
{"formula": "SrS3", "space_group": "Aea2", "property": "self-trapping of a carrier as a small polaron", "of": {"carrier": "electron"}, "method": {"name": "r²SCAN+rVV10 supercell at one k-point, searched from several distortions in PBEsol, with the carrier's self-interaction avoided by taking its energy from an orbital of the distorted, neutral cell and its forces from a run with a twentieth of it, and corrected for the cell's size", "program": "VASP 6.6.1, with our DFT code for the permittivities, and pydefect 0.10.1 for the correction", "known_error": "In 34 cases in oxides and halides, of which only three were free holes, it agreed with measurement on whether a carrier traps itself."}, "notes": ["The remaining notes are on the crystal's structure and ground state.", "A real form can lie above another if it is made at high pressure or temperature. DFT can also misrank two forms, as r²SCAN puts rutile above anatase, and hcp Co above bcc.", "The gap in r²SCAN+rVV10 is typically 20 to 30% too narrow, by our tests."], "structure": {"cell": {"a": 6.825, "b": 8.121, "c": 7.088}, "sites": [["Sr", "4a", 0, 0, 0], ["S", "4a", 0, 0, 0.4635], ["S", "8b", 0.1394, 0.1673, 0.6405]], "relaxed_in": "r²SCAN+rVV10", "starting_structure": "a calculated one from the Materials Project"}, "values": {"trapping_energy_eV": null}, "ground_state": {"method": "r²SCAN+rVV10", "program": "our DFT code", "energy_above_hull_meV_per_atom": 22, "magnetic_order": "none"}, "notes_on_the_results": {"notes": ["The supercell has 48 atoms, and its images lie 10.6 Å apart. In that cell, at one mean-value k-point, away from Γ, VASP relaxed two starting distortions with PBEsol, and then with r²SCAN+rVV10 the two lowest that stayed localised. In r²SCAN+rVV10, at that k-point, the undistorted cell's lowest empty orbital is 85% on S and 15% on Sr, counting only what lies within spheres about the atoms, which would miss much of it if it is s-like. The electron's level is the energy of the lowest empty orbital of the distorted, neutral cell.", "Self-trapping energy: not settled, since from one starting structure its level reached the other band edge, which a semilocal gap puts too near, and the method can't follow it there. Another starting structure left the electron on a bonded pair of S that were 2.07 Å apart, where it gains 0.64 eV over a free one at the conduction-band bottom, so by this method the trapping energy is at least that.", "In that state its level lies 1.73 eV below the conduction-band bottom. These numbers, and the structure below, are only for information and may be wrong.", "The carrier is shared by two S that were already bonded, and hold 38% and 36% of its orbital. Their bond lengthens from 2.07 to 2.58 Å. The first S's 3 bonds to Sr, of 2.98 to 3.04 Å, shorten by between 0.07 and 0.12 Å.", "These energies already include pydefect's correction for the cell's small size, mostly for the ions' polarisation beyond it. It lowers the electron's energy by 0.16 eV and deepens its level by 0.33 eV, but those parts depend on the supercell. The correction uses a high-frequency permittivity of 4.8 to 5.2 by axis, and a static permittivity of 8.0 to 15.8 by axis.", "The remaining notes are on the crystal's structure and ground state.", "Another structure of this formula, one built by analogy with a form of BaS₃, in space group P-42_1m, lies 10 meV per atom below the crystal."]}, "run_times": {"this_property": ["Our DFT code, r²SCAN single point, 2 runs (8 atoms): 5 s (60 k-points) and 8 s (192 k-points) on 4 vCPUs.", "Our DFT code, r²SCAN single point with band energies (8 atoms, 60 k-points, bands at 79 k-points): 7 s on 16 vCPUs (Intel Xeon).", "Our DFT code, r²SCAN single point with band energies (8 atoms, 60 k-points, bands at 15 k-points): 7 s on 4 vCPUs (AMD EPYC 9R45).", "Our DFT code, r²SCAN DFPT Γ-point phonons, permittivity and Born charges with their ground state (8 atoms, 128 k-points, further k-points of its own for the field's response): 31 s on 16 vCPUs (AMD EPYC).", "Our DFT code, r²SCAN DFPT Γ-point phonons with their ground state (8 atoms, 500 k-points): 40 s on 16 vCPUs (AMD EPYC).", "pydefect, finite-size charge corrections, 4 runs: 2 to 3 s each on 4 vCPUs, summing to 11 s."]}}